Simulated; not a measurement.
{"formula": "Sr3SbBO3", "space_group": "P6_3/mmc", "property": "point defect", "of": {"defect": "O vacancy"}, "method": {"name": "HSE06 supercell at one k-point, with the atoms held where r²SCAN left them after a search in PBEsol, and corrected for its size", "program": "VASP 6.6.1, with our DFT code for the band gap and the permittivities, and pydefect 0.10.1 for the correction", "known_error": "Seven anion vacancies' levels were 0.5 eV from measured ones on average."}, "notes": ["Charges from +2 to −2 were calculated, in a supercell of 64 atoms whose images lie 10.7 Å apart. There, at one mean-value k-point, away from Γ, VASP relaxed eight defect structures with PBEsol, and then, with r²SCAN, the best at each charge that the defect held. A relaxation stops, often at its first step in the second functional, once it is predicted to gain under 4 meV more in the first or 8 meV in the second, and that gain is counted. One that runs out of steps may have up to 50 meV left. The size correction (after Kumagai and Oba) uses a static permittivity of 10.4 to 11.3 by axis.", "The remaining notes are on the crystal's structure and ground state.", "The gap in r²SCAN is typically 20 to 30% too narrow, by our tests.", "With spin–orbit coupling a gap in r²SCAN is usually too narrow, so it needn't be nearer the real one than the gap without."], "caution": "Some of these results are doubtful; see the notes after them.", "structure": {"cell": {"a": 5.344, "c": 13.673}, "sites": [["Sr", "2b", 0, 0, 0.25], ["Sr", "4f", "1/3", "2/3", 0.6112], ["Sb", "2a", 0, 0, 0], ["B", "2c", "1/3", "2/3", 0.25], ["O", "6h", 0.4829, 0.9658, 0.25]], "relaxed_in": "r²SCAN", "starting_structure": "a calculated one, made by putting other elements into a structure from the Materials Project or the Crystallography Open Database and relaxing it with the learned potential PET-OMat"}, "values": {"host_band_gap_eV": 2.93, "stable_charges": [2, 1, 0], "transition_levels": [{"charges": "+2/+1", "above_valence_band_eV": 0.56, "below_conduction_band_eV": 2.36}, {"charges": "+1/0", "above_valence_band_eV": 1.0, "below_conduction_band_eV": 1.93}]}, "ground_state": {"method": "r²SCAN", "program": "our DFT code", "energy_above_hull_meV_per_atom": 0, "magnetic_order": "none"}, "notes_on_the_results": {"notes": ["VASP then ran HSE06 on four of the defect's structures and on the perfect cell, with the atoms held. Those are the states that were stable in r²SCAN or might become so, and the hybrid hasn't tested any other charge. The valence-band top is the perfect cell's highest level, moved by r²SCAN's step from its k-point to the true top, and the gap of 2.9 eV is HSE06's by our DFT code. These values leave out spin–orbit coupling, which narrows the ground state's gap by 0.15 eV.", "As the Fermi level rises through the gap, the defect's charge goes from +2 to +1, then 0. (+2/+1) lies 0.56 eV above the valence-band top and 2.36 eV below the conduction-band bottom. (+1/0) lies 1.00 eV above the valence-band top and 1.93 eV below the conduction-band bottom. No negative state was found to be stable in the gap (though the crossing (0/−1) lies only 0.14 eV inside the conduction band).", "Counting from the valence-band top, the study from r²SCAN's energies, in the same gap, has (+2/+1) at 0.39 eV; (+1/0) at 0.97 eV.", "At a charge of +2, its nearest B (at first 1.38 Å away) moves about 0.45 Å outwards. At a charge of +1, with one unpaired electron and 62% of the atoms' spin on one B and one O, its nearest B (at first 1.38 Å away) moves about 0.1 Å outwards. At a charge of 0, its nearest B (at first 1.38 Å away) moves about 0.1 Å inwards.", "In the study in r²SCAN, the last hole at a charge of +2 is bound hardly more deeply, if at all, than one that traps itself in the perfect crystal, which gains 0.32 eV with its self-interaction avoided. So it may belong or pass to the host, and that charge may not be stable. HSE06 often makes so wide a gap too narrow, by a few tenths of an eV or, in the widest, by over 2 eV, so levels may lie further from one edge or both than is given, and one just inside the true gap may be missed."]}, "run_times": {"this_property": ["Our DFT code, r²SCAN single point (16 atoms, 50 k-points): 6 s on 4 vCPUs (AMD EPYC 9R45).", "Our DFT code, HSE06 single point with band energies (16 atoms, 50 k-points, bands at 3 k-points): 56 s on 16 vCPUs (AMD EPYC).", "Our DFT code, r²SCAN single point with band energies (16 atoms, 108 k-points, bands at 4 k-points): 11 s on 4 vCPUs (Intel Xeon Platinum 8375C).", "Our DFT code, r²SCAN DFPT Γ-point phonons, permittivity and Born charges with their ground state (16 atoms, 50 k-points, further k-points of its own for the field's response): 5.2 min on 4 vCPUs (Intel Xeon Platinum 8175M).", "pydefect, finite-size charge corrections, 14 runs: 2 to 4 s each on 4 vCPUs, summing to 36 s.", "Its runs, timed or not, include those on the perfect crystal, and the semilocal search for the defect's structures."]}}